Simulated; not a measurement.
{"formula": "CaFe3Si4O12", "space_group": "C2", "property": "pair of antisites", "of": {"defect": "two of Ca, Fe and Si on each other's sites", "charge": 0}, "method": {"name": "r²SCAN+U (U = 2.5 eV on Fe) supercell, relaxed in a fixed cell", "program": "dft", "known_error": "It wasn't checked against measurement; in our tests larger cells changed it by up to 0.52 eV, and may change it by more where the two atoms aren't neighbours or leave their sites."}, "notes": ["Only the neutral defect was calculated, though in a crystal with a gap a charged one may cost less.", "An element's sites are numbered in the order in which the structure lists them.", "The remaining notes are on the crystal's structure and ground state.", "In our tests on oxides, the gap in r²SCAN with a U missed measured ones by 0.5 eV on average, and was about as often too wide as too narrow.", "r²SCAN+U can choose the wrong magnetic order, or give one to a crystal that really has none."], "structure": {"cell": {"a": 9.795, "b": 9.069, "c": 5.246, "beta": 106.13}, "sites": [["Ca", "2a", 0, 0.0016, 0], ["Fe", "2a", 0, 0.6129, 0], ["Fe", "2b", 0, 0.4415, 0.5], ["Fe", "2b", 0, 0.7994, 0.5], ["Si", "4c", 0.2042, 0.2898, 1.0015], ["Si", "4c", 0.2087, 0.1099, 0.51], ["O", "4c", 0.1185, 0.4378, 0.8825], ["O", "4c", 0.1195, 0.615, 0.4034], ["O", "4c", 0.1249, 0.7958, 0.9086], ["O", "4c", 0.138, 0.954, 0.4193], ["O", "4c", 0.1473, 0.221, 0.2477], ["O", "4c", 0.1507, 0.1669, 0.7597]], "relaxed_in": "r²SCAN+U (U = 2.5 eV on Fe)", "starting_structure": "a calculated one from the Materials Project"}, "values": {"energy_to_exchange_two_nearby_atoms_eV": null}, "ground_state": {"method": "r²SCAN+U", "program": "dft", "energy_above_hull_meV_per_atom": 7, "magnetic_order": "antiferromagnetic"}, "notes_on_the_results": {"notes": ["Its energy isn't settled. It changes how the orbitals are filled over 5.0 Å away, so the supercell has left the crystal's state. In a supercell of 120 atoms that repeats every 10.5 Å, the calculation gave −0.17 eV for the exchange of Ca–Fe2 (4.77 Å). The swap is set against the supercell relaxed without it, which lies 0.08 eV under the undistorted crystal. A lone swap's energy in this crystal may be very different, so nothing here counts as a value. A learned potential (PET-OMat) gave DFT its first guess."]}, "run_times": {"this_property": ["The learned potential PET-OMat, relaxations of a supercell with an antisite pair (120 atoms, 16 defect positions): 3.5 min on 16 vCPUs (AMD EPYC).", "r²SCAN+U relaxation in a fixed cell, 6 runs (120 atoms, 4 k-points, spin-polarised): from 91 s (4 steps) to 4.3 min (9 steps) on 16 vCPUs (AMD EPYC), summing to 18 min.", "r²SCAN+U single point, 8 runs (spin-polarised): from 36 s (40 atoms, 36 k-points) to 2.4 min (120 atoms, 12 k-points) on 16 vCPUs (AMD EPYC), summing to 11 min.", "r²SCAN+U single point (40 atoms, 12 k-points, spin-polarised): 36 s on 4 vCPUs (AMD EPYC).", "Together these used 8.7 vCPU-hours.", "Its runs, timed or not, include those on the perfect crystal."]}}